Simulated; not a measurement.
{"formula": "Sr3WO6", "space_group": "Cc", "property": "electronic permittivity and Born charges", "method": {"name": "HSE06 perturbation theory, with the ions held, on the structure from r²SCAN", "program": "dft", "known_error": "In our tests of HSE06 on 19 crystals without moments, the electronic permittivity was typically 2% from the measured one, and at worst 35% too low."}, "notes": ["The indices and the reflectance, at normal incidence, hold well below the gap and above the vibrations, and the polarisability is by Clausius and Mossotti's relation. A single permittivity is a mean over directions, and the single index and the reflectance follow from the mean electronic permittivity. The principal indices are listed lowest first, and the birefringence is their spread.", "Tensors have x along a and y in the plane of a and b, and a Born tensor is that of the atom at its site's listed position, with a row for each direction of the field. An element's sites are numbered in the structure's order.", "The values leave out spin–orbit coupling.", "The remaining notes are on the crystal's structure and ground state.", "In a wide-gap oxide of Ti, V, Nb, Ta, Mo or W, the gap in r²SCAN is typically 0 to 15% below the measured edge of absorption, by our tests."], "caution": "Some of these results are doubtful; see the notes after them.", "values": {"electronic_permittivity": 3.77, "refractive_index": 1.94, "principal_refractive_indices": [1.934, 1.941, 1.949], "birefringence": 0.014, "reflectance_below_the_gap": 0.102, "electronic_polarisability_Å3_per_formula_unit": 16.4, "electronic_permittivity_tensor": [[3.78, 0, 0.02], [0, 3.74, 0], [0.02, 0, 3.78]], "born_charges_e": [{"site": "Sr1", "mean": 2.84, "tensor": [[2.8, -0.01, 0.05], [-0.12, 2.98, -0.06], [-0.01, 0.09, 2.74]]}, {"site": "Sr2", "mean": 2.53, "tensor": [[2.74, 0.08, 0.23], [0.04, 2.5, -0.04], [0.03, 0.09, 2.34]]}, {"site": "Sr3", "mean": 2.52, "tensor": [[2.54, 0.25, -0.1], [0.29, 2.43, -0.16], [0.04, -0.08, 2.59]]}, {"site": "Sr4", "mean": 2.56, "tensor": [[2.4, 0.04, -0.01], [0.09, 2.52, -0.31], [-0.01, -0.24, 2.78]]}, {"site": "Sr5", "mean": 2.54, "tensor": [[2.64, 0.08, -0.03], [0.03, 2.37, -0.21], [-0.13, -0.23, 2.6]]}, {"site": "Sr6", "mean": 2.52, "tensor": [[2.28, -0.08, -0.12], [-0.07, 2.51, 0.13], [0.09, 0.12, 2.76]]}, {"site": "Sr7", "mean": 2.47, "tensor": [[2.51, 0.1, -0.02], [0.05, 2.74, 0.04], [0.04, 0.05, 2.15]]}, {"site": "Sr8", "mean": 2.87, "tensor": [[2.86, -0.08, -0.04], [0, 2.8, -0.09], [-0.09, -0.06, 2.96]]}, {"site": "Sr9", "mean": 2.84, "tensor": [[2.84, 0.04, 0], [-0.1, 2.76, -0.08], [0.07, 0.05, 2.9]]}, {"site": "W1", "mean": 6.91, "tensor": [[7.15, -0.16, 0.21], [-0.17, 6.81, 0.05], [0.07, -0.07, 6.77]]}, {"site": "W2", "mean": 6.96, "tensor": [[6.86, -0.12, 0.17], [-0.16, 6.92, 0.06], [0.11, -0.01, 7.11]]}, {"site": "W3", "mean": 6.75, "tensor": [[6.76, 0.11, -0.05], [0.08, 6.63, -0.02], [-0.01, 0, 6.85]]}, {"site": "O1", "mean": -2.51, "tensor": [[-2.66, -0.54, -0.89], [-0.57, -1.84, -0.68], [-0.9, -0.63, -3.05]]}, {"site": "O2", "mean": -2.4, "tensor": [[-3.25, -1.05, 0.08], [-0.96, -2.36, 0.16], [0.12, 0.24, -1.61]]}, {"site": "O3", "mean": -2.38, "tensor": [[-2.15, 0.72, -0.65], [0.68, -2.43, 0.87], [-0.59, 0.86, -2.57]]}, {"site": "O4", "mean": -2.44, "tensor": [[-3.14, -0.04, 0.98], [-0.01, -1.73, 0], [0.94, 0.03, -2.45]]}, {"site": "O5", "mean": -2.48, "tensor": [[-2.25, -0.85, -0.55], [-0.71, -2.98, -0.72], [-0.45, -0.8, -2.21]]}, {"site": "O6", "mean": -2.39, "tensor": [[-1.87, 0.45, -0.72], [0.51, -2.41, 1.11], [-0.69, 1.01, -2.88]]}, {"site": "O7", "mean": -2.45, "tensor": [[-3.04, 0.33, 1.24], [0.3, -1.72, -0.31], [1.11, -0.28, -2.6]]}, {"site": "O8", "mean": -2.5, "tensor": [[-1.85, -0.44, -0.06], [-0.52, -3.75, -0.67], [-0.09, -0.6, -1.91]]}, {"site": "O9", "mean": -2.44, "tensor": [[-1.87, 0.31, 0.55], [0.34, -2.27, -0.98], [0.54, -0.91, -3.19]]}, {"site": "O10", "mean": -2.4, "tensor": [[-1.85, 0.27, 0.33], [0.28, -2.3, -0.66], [0.34, -0.72, -3.05]]}, {"site": "O11", "mean": -2.5, "tensor": [[-1.94, 0.59, -0.15], [0.61, -3.63, 0.75], [-0.15, 0.74, -1.93]]}, {"site": "O12", "mean": -2.45, "tensor": [[-2.96, 0.19, 1.09], [0.19, -1.69, -0.09], [1.05, -0.07, -2.69]]}, {"site": "O13", "mean": -2.52, "tensor": [[-2.0, 0.51, -0.4], [0.42, -2.88, 0.86], [-0.39, 0.9, -2.68]]}, {"site": "O14", "mean": -2.46, "tensor": [[-2.27, -0.74, -0.45], [-0.87, -2.86, -0.75], [-0.49, -0.7, -2.26]]}, {"site": "O15", "mean": -2.51, "tensor": [[-2.35, 0.97, -0.69], [0.99, -2.87, 0.87], [-0.72, 0.87, -2.31]]}, {"site": "O16", "mean": -2.48, "tensor": [[-3.3, 0.33, 1.01], [0.29, -1.81, -0.19], [1.03, -0.22, -2.32]]}, {"site": "O17", "mean": -2.54, "tensor": [[-2.5, -0.51, -1.03], [-0.53, -2.03, -0.71], [-0.96, -0.71, -3.09]]}, {"site": "O18", "mean": -2.44, "tensor": [[-3.14, -0.89, 0.03], [-1.01, -2.43, 0.04], [0.08, 0.08, -1.76]]}]}, "structure": {"cell": {"a": 10.074, "b": 17.693, "c": 10.182, "beta": 108.66}, "sites": [["Sr", "4a", 0, 0.0674, 0], ["Sr", "4a", 0.0606, 0.259, 0.8729], ["Sr", "4a", 0.0664, 0.1046, 0.3821], ["Sr", "4a", 0.1001, 0.4251, 0.4006], ["Sr", "4a", 0.3269, 0.4051, 0.124], ["Sr", "4a", 0.335, 0.2645, 0.6063], ["Sr", "4a", 0.3382, 0.0918, 0.1838], ["Sr", "4a", 0.4192, 0.223, 0.9697], ["Sr", "4a", 0.4344, 0.0756, 0.5438], ["W", "4a", 0.2027, 0.0846, 0.7504], ["W", "4a", 0.2052, 0.4179, 0.7557], ["W", "4a", 0.2107, 0.2542, 0.2606], ["O", "4a", 0.0429, 0.382, 0.6104], ["O", "4a", 0.049, 0.0235, 0.7591], ["O", "4a", 0.0768, 0.156, 0.6282], ["O", "4a", 0.0905, 0.4148, 0.8762], ["O", "4a", 0.0923, 0.1701, 0.1723], ["O", "4a", 0.1028, 0.3165, 0.1215], ["O", "4a", 0.1184, 0.2708, 0.393], ["O", "4a", 0.1503, 0.4805, 0.1982], ["O", "4a", 0.2006, 0.137, 0.9156], ["O", "4a", 0.2052, 0.0276, 0.5826], ["O", "4a", 0.2728, 0.316, 0.8165], ["O", "4a", 0.3098, 0.4119, 0.6287], ["O", "4a", 0.3197, 0.1755, 0.3923], ["O", "4a", 0.3421, 0.333, 0.3598], ["O", "4a", 0.3403, 0.0122, 0.8515], ["O", "4a", 0.3435, 0.2375, 0.1661], ["O", "4a", 0.3542, 0.4579, 0.9083], ["O", "4a", 0.3646, 0.1434, 0.7425]], "relaxed_in": "r²SCAN", "starting_structure": "a calculated one from the Materials Project"}, "ground_state": {"method": "r²SCAN", "program": "dft", "energy_above_hull_meV_per_atom": 0, "magnetic_order": "none"}, "notes_on_the_results": {"notes": ["The structure's stability wasn't tested in HSE06. In r²SCAN a vibration at Γ is imaginary, at 23i cm⁻¹."]}, "run_times": {"this_property": ["HSE06 single point (60 atoms, 5 k-points): 46 s on 16 vCPUs (AMD EPYC).", "HSE06 DFPT permittivity and Born charges with their ground state (60 atoms, 5 k-points, further k-points of its own for the field's response): 3.2 min on 32 vCPUs (Intel Xeon).", "Together these used 1.9 vCPU-hours."]}}